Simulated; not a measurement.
{"formula": "Y3VO6", "space_group": "R-3", "property": "electric field gradients and quadrupole couplings", "method": {"name": "r²SCAN+U (U = 1 eV on V)", "program": "dft", "known_error": "In our tests on 74 crystals, none a known magnet or with a U, 83 quadrupole couplings lay typically 10% from the measured ones, but small ones can be far off, and in four salts with nearly degenerate d orbitals Fe's Mössbauer splittings were mostly 1.6 to 3 times too large."}, "notes": ["The gradients are for atoms at rest. Vzz is the tensor's principal value of largest size. A coupling is the size of eQVzz/h, for the isotope's tabulated quadrupole moment Q (Stone, IAEA, INDC(NDS)-0833, 2021). A site's number counts its element's sites in the structure's order.", "The gradients are those of the magnetic state, whose order, uneven filling of the orbitals or slight distortion can give a site a gradient or an asymmetry that the structure's symmetry forbids. Where it makes a site's atoms differ, the largest is given. An NQR line leaves out the hyperfine field of that order, which would split it.", "The remaining notes are on the crystal's structure and ground state.", "In our tests on oxides, the gap in r²SCAN with a U missed measured ones by 0.5 eV on average, and was about as often too wide as too narrow.", "r²SCAN+U can choose the wrong magnetic order, or give one to a crystal that really has none."], "caution": "The crystal's structure or ground state is in some doubt; see the notes after the results.", "values": {"sites": {"Y": {"Vzz_1e21_V_per_m2": -6.41, "asymmetry": 0.36}, "V1": {"Vzz_1e21_V_per_m2": 8.21, "asymmetry": 0.0, "Vzz_axis": "along c", "isotope": "51V", "quadrupole_coupling_size_MHz": 10.3, "highest_NQR_line_MHz": 2.21}, "V2": {"Vzz_1e21_V_per_m2": 8.94, "asymmetry": 0.0, "Vzz_axis": "along c", "isotope": "51V", "quadrupole_coupling_size_MHz": 11.2, "highest_NQR_line_MHz": 2.41}, "O1": {"Vzz_1e21_V_per_m2": 1.92, "asymmetry": 0.6, "isotope": "17O", "quadrupole_coupling_size_MHz": 1.19, "highest_NQR_line_MHz": 0.336}, "O2": {"Vzz_1e21_V_per_m2": 2.39, "asymmetry": 0.51, "isotope": "17O", "quadrupole_coupling_size_MHz": 1.48, "highest_NQR_line_MHz": 0.425}}}, "structure": {"cell": {"a": 9.382, "c": 10.703}, "sites": [["Y", "18f", 0.0426, 0.2679, 0.2019], ["V", "3a", 0, 0, 0], ["V", "3b", 0, 0, 0.5], ["O", "18f", 0.0278, 0.1847, 0.8849], ["O", "18f", 0.028, 0.2038, 0.4027]], "relaxed_in": "r²SCAN+U (U = 1 eV on V)", "starting_structure": "a calculated one from the Alexandria database"}, "ground_state": {"method": "r²SCAN+U", "program": "dft", "energy_above_hull_meV_per_atom": 22, "magnetic_order": "ferromagnetic", "kind_of_order_is_decided_in_this_method": false}, "notes_on_the_results": {"notes": ["By Löwdin's projections, V1's d orbitals hold 3.28 electrons, and dxy + dx²−y² − (dxz + dyz)/2 − dz² is +0.62, with z along the axis of Vzz; V2's d orbitals hold 3.20 electrons, and dxy + dx²−y² − (dxz + dyz)/2 − dz² is +0.44, with z along the axis of Vzz. These counts move charge from anions to cations, so they compare only between sites with like neighbours, and to about 0.03 electron. A positive imbalance makes Vzz more positive, but uneven p orbitals, which aren't counted, often outweigh it.", "The remaining notes are on the crystal's structure and ground state.", "The magnetic order is undecided, since the lowest states are too close to rank with confidence.", "The electrons with a U may settle in several states, and this is the lowest that a search found in this cell."]}, "run_times": {"this_property": ["r²SCAN+U single point with electric field gradients (20 atoms, 160 k-points, spin-polarised): 17 s on 16 vCPUs (AMD EPYC).", "r²SCAN+U single point (20 atoms, 160 k-points, spin-polarised): 22 s on 16 vCPUs (AMD EPYC).", "Together these used 10 vCPU-minutes."]}}